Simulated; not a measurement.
{"formula": "Co4Ni", "space_group": "I4/m", "property": "Bader charges", "method": {"name": "r²SCAN, with Bader's analysis of the density", "program": "our DFT code", "known_error": "In our tests on over 100 crystals, our DFT code's and VASP's mean charges of an element differed by 0.01 e in the median, and by about 0.3 e at most, in perchlorates, where our DFT code's match a calculation with all the electrons."}, "notes": ["A Bader charge is not an oxidation state: in a salt it's usually smaller, and in an alloy it also counts how the atoms share the space.", "Our own script averages the atoms' charges, and gives any maximum of the density on a bond between two like atoms of a non-metal or metalloid to those atoms.", "Electrons between the atoms, as in an electride, count as an atom's unless the density has a maximum there.", "The remaining notes are on the crystal's structure and ground state.", "r²SCAN puts the magnetic metals Cr, Fe and Co too low in energy beside many of their compounds, so one that has been made can seem unstable, most of all where that element is among its competing phases.", "r²SCAN can give a metal moments that are too large, or that the real one lacks, and can choose the wrong order."], "values": {"mean_charges_e": {"Co": 0.05, "Ni": -0.2}, "mean_basin_volumes_Å3": {"Co": 10.7, "Ni": 10.9}}, "structure": {"cell": {"a": 5.51, "c": 3.525}, "sites": [["Co", "8h", 0.2011, 0.4001, 0], ["Ni", "2a", 0, 0, 0]], "relaxed_in": "r²SCAN", "starting_structure": "a calculated one from the Alexandria database"}, "ground_state": {"method": "r²SCAN", "program": "our DFT code", "energy_above_hull_meV_per_atom": 27, "magnetic_order": "ferromagnetic"}, "run_times": {"this_property": ["Our DFT code, r²SCAN single point with Bader charges (5 atoms, 2,048 k-points, spin-polarised): 76 s on 4 vCPUs (AMD EPYC)."]}}